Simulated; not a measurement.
{"material": "amorphous Ta₇₈Nb₁₂Hf₁₀ oxide", "family": "optical oxide films and glasses", "design": {"base": "Ta", "second": "Hf", "second_percent": 10, "third": "Nb", "third_percent": 12, "fourth": null, "fourth_percent": 0}, "nominal_atomic_percent": {"Hf": 2.9, "Nb": 3.48, "O": 71.01, "Ta": 22.61}, "method": "One cell of this glass, which learned potentials quenched from the melt and DFT then relaxed. One cell's values scatter about the glass's. Springs kept the hot anions from pairing. So fast a quench leaves more disorder than a real glass has, and the composition may really crystallise or unmix. VASP then calculated the cells in r²SCAN+rVV10 at one k-point, without spin. A cell counts as relaxed if no force is over 0.15 eV/Å. A learned potential proposes how the ions follow a strain or a field, and directions in which it slides are pinned. That can leave one cell's modulus a fifth too high. The moduli are Voigt's averages, an upper bound. Neighbours are counted within 1.32 times the cation's usual distance to its three nearest anions, and their means are over the cations. The mean bond length averages each kind of bond's median. The formation energy is from the elements' crystals and molecules, whose runs had their own cutoff and k-meshes, with no correction. The electrons' responses are plain r²SCAN's. The spectrum is of independent electrons on a finer mesh, with the empty bands raised by HSE06's shift. Tauc's line is fitted where α is 30,000 to 200,000 per cm, and no gap is given where it ends well below the cells' lowest transitions. The index is at 633 nm, from ε∞ in a finite field, with that spectrum's dispersion.", "check_against_measurements": {"summary": "Against measurements on dense films and bulk glasses of oxides and oxynitrides, this method's mean error, and its root-mean-square error in a change, were: density 1% low and 5% (45 cases); Young's modulus 18% low and 21% (29 cases); index 1% high and 3% (34 cases); dielectric constant κ 3% low and 37% (76 cases); Tauc gap 13% low and 23% (31 cases, and 1 with no value). Over amorphous materials of all sorts, they were 1% high and 2% for 50 bond lengths, and 1% high and 13% for 53 coordination numbers. No formation energy or thermal conductivity was compared.", "properties": {"density": {"bar": "met", "least_change_taken_as_resolved": "12%"}, "Young's modulus": {"bar": "missed, with an error in a change of 21% (23% among films), against a bar of 11% and 64% for predicting no change", "least_change_taken_as_resolved": "26%"}, "refractive index": {"bar": "missed, with an error in a change of 4.1% among films, against a bar of 3.5% and 19% for predicting no change", "least_change_taken_as_resolved": "7%"}, "dielectric constant κ": {"bar": "missed, with an error in a change of 37% (45% among films), against a bar of 15% and 90% for predicting no change", "least_change_taken_as_resolved": "57%"}, "Tauc gap": {"bar": "missed, with an error in a change of 23%, against a bar of 9% and 39% for predicting no change", "least_change_taken_as_resolved": "26%"}, "mean bond length": {"bar": "missed, with an error in a change of 2.7% among films, against a bar of 2% and 22% for predicting no change", "least_change_taken_as_resolved": "4%"}, "mean coordination number": {"bar": "missed, with an error in a change of 13% (15% among films), against a bar of 10% and 69% for predicting no change", "least_change_taken_as_resolved": "17%"}}}, "atoms_in_the_cell": {"Hf": 3, "Nb": 3, "O": 71, "Ta": 23}, "density_g_per_cm3": 7.63, "youngs_modulus_gpa": 122.397, "mean_coordination": 5.828, "mean_bond_length_angstrom": 1.99, "formation_energy_ev_per_atom": -3.077, "bulk_modulus_gpa": 104.953, "shear_modulus_gpa": 46.873, "failures": [], "structure_from_the_learned_potential": {"cubic_cell_side_angstrom": 11.047, "positions_angstrom": {"Hf": [[10.472, 10.416, 6.275], [5.036, 8.904, 5.492], [2.729, 3.136, 2.133]], "Nb": [[3.117, 7.689, 8.634], [9.303, 0.143, 2.753], [6.146, 8.049, 0.93]], "O": [[2.683, 4.775, 6.449], [3.688, 5.011, 1.502], [1.856, 1.287, 2.129], [3.726, 5.809, 8.665], [5.999, 1.427, 1.679], [8.476, 0.295, 0.665], [8.418, 4.661, 2.921], [8.386, 6.164, 5.36], [0.87, 3.732, 1.275], [2.005, 2.359, 8.644], [10.172, 0.097, 4.353], [4.437, 7.543, 1.68], [2.883, 10.102, 4.993], [9.636, 9.394, 1.978], [6.171, 6.078, 7.784], [0.504, 9.151, 5.205], [1.341, 6.799, 5.041], [4.147, 2.089, 3.354], [3.533, 2.93, 0.267], [8.089, 4.875, 9.53], [1.576, 9.467, 2.53], [9.322, 7.081, 2.934], [6.68, 7.776, 4.987], [10.655, 3.54, 8.943], [6.12, 8.208, 9.842], [4.629, 3.564, 9.345], [0.177, 4.158, 6.335], [4.225, 1.54, 7.583], [9.678, 8.649, 10.384], [9.606, 3.416, 0.18], [10.457, 1.347, 6.859], [9.765, 2.029, 2.463], [7.75, 2.855, 7.749], [9.475, 1.25, 9.304], [1.3, 8.028, 8.497], [2.767, 4.559, 3.729], [4.472, 10.228, 6.96], [6.436, 8.748, 7.218], [8.737, 9.407, 5.949], [0.074, 4.339, 3.713], [3.881, 7.54, 6.872], [10.116, 9.846, 8.324], [7.178, 2.264, 10.385], [5.122, 0.528, 9.863], [2.504, 0.737, 10.535], [3.973, 9.236, 9.091], [4.713, 5.748, 5.017], [8.331, 7.473, 8.452], [5.28, 10.477, 4.196], [5.59, 5.82, 10.712], [5.283, 3.744, 6.753], [11.028, 10.887, 0.168], [1.93, 4.721, 10.181], [1.49, 10.647, 7.282], [10.665, 6.185, 9.596], [7.031, 8.023, 2.524], [10.104, 7.455, 6.871], [3.846, 7.908, 4.181], [2.206, 6.974, 2.731], [7.61, 0.291, 3.304], [6.007, 9.876, 0.875], [7.926, 7.12, 0.324], [10.275, 5.639, 1.053], [5.955, 5.746, 2.89], [1.951, 1.938, 6.012], [7.465, 10.382, 9.69], [0.573, 7.801, 0.681], [6.595, 0.352, 7.595], [3.039, 6.961, 10.586], [2.982, 9.572, 0.52], [6.443, 1.907, 5.151]], "Ta": [[8.101, 7.756, 6.462], [4.126, 6.105, 3.199], [8.648, 3.025, 9.507], [1.357, 4.99, 5.043], [1.901, 8.576, 4.171], [6.224, 2.088, 6.995], [0.621, 2.633, 7.316], [6.624, 0.597, 0.151], [9.715, 7.635, 1.134], [4.456, 5.384, 6.821], [0.122, 4.592, 10.575], [7.693, 6.405, 3.599], [5.812, 9.888, 8.6], [6.975, 6.389, 9.433], [10.41, 7.803, 8.658], [2.895, 0.308, 6.449], [5.719, 1.091, 3.576], [9.435, 10.616, 10.071], [3.863, 4.881, 10.554], [2.401, 7.886, 1.067], [10.013, 3.892, 2.243], [3.64, 1.915, 9.493], [1.69, 10.957, 0.924]]}}, "structure_relaxed_by_dft": {"cubic_cell_side_angstrom": 10.997, "positions_angstrom": {"Hf": [[10.372, 10.37, 6.232], [5.01, 8.868, 5.484], [2.727, 3.129, 2.139]], "Nb": [[3.098, 7.686, 8.616], [9.268, 0.112, 2.706], [6.081, 7.983, 0.914]], "O": [[2.692, 4.719, 6.456], [3.643, 5.011, 1.494], [1.873, 1.277, 2.195], [3.768, 5.816, 8.646], [5.927, 1.455, 1.653], [8.412, 0.273, 0.665], [8.363, 4.582, 2.899], [8.274, 6.044, 5.353], [0.885, 3.706, 1.26], [2.01, 2.387, 8.569], [10.128, 0.061, 4.311], [4.373, 7.526, 1.703], [2.879, 10.019, 5.005], [9.562, 9.301, 1.957], [6.212, 6.097, 7.686], [0.512, 9.098, 5.25], [1.356, 6.744, 5.085], [4.145, 2.125, 3.375], [3.551, 2.935, 0.277], [8.046, 4.841, 9.509], [1.578, 9.414, 2.54], [9.276, 7.011, 2.943], [6.639, 7.736, 4.931], [10.611, 3.514, 8.896], [6.044, 8.182, 9.759], [4.637, 3.566, 9.303], [0.128, 4.16, 6.343], [4.221, 1.572, 7.522], [9.663, 8.598, 10.339], [9.578, 3.367, 0.176], [10.358, 1.347, 6.787], [9.751, 1.982, 2.432], [7.808, 2.874, 7.659], [9.461, 1.225, 9.25], [1.286, 8.021, 8.435], [2.776, 4.538, 3.731], [4.466, 10.213, 6.938], [6.401, 8.716, 7.168], [8.665, 9.331, 5.913], [0.101, 4.265, 3.709], [3.873, 7.515, 6.848], [10.062, 9.787, 8.272], [7.131, 2.23, 10.288], [5.085, 0.524, 9.796], [2.452, 0.802, 10.503], [3.906, 9.255, 9.05], [4.721, 5.708, 5.001], [8.291, 7.469, 8.443], [5.243, 10.475, 4.217], [5.566, 5.865, 10.71], [5.31, 3.736, 6.753], [10.939, 10.858, 0.24], [1.943, 4.71, 10.117], [1.509, 10.709, 7.278], [10.622, 6.15, 9.553], [6.995, 7.957, 2.477], [10.023, 7.353, 6.821], [3.837, 7.861, 4.172], [2.159, 6.929, 2.749], [7.57, 0.277, 3.255], [5.942, 9.818, 0.854], [7.883, 7.079, 0.269], [10.212, 5.58, 1.053], [5.909, 5.69, 2.823], [1.926, 1.989, 5.906], [7.431, 10.32, 9.638], [0.56, 7.74, 0.695], [6.606, 0.363, 7.544], [3.021, 6.972, 10.536], [2.973, 9.568, 0.528], [6.506, 1.958, 5.093]], "Ta": [[8.023, 7.671, 6.434], [4.092, 6.068, 3.205], [8.626, 2.988, 9.446], [1.359, 4.93, 5.066], [1.888, 8.501, 4.189], [6.27, 2.095, 6.94], [0.604, 2.605, 7.254], [6.568, 0.584, 0.157], [9.65, 7.563, 1.12], [4.468, 5.369, 6.811], [0.127, 4.562, 10.519], [7.643, 6.317, 3.583], [5.768, 9.858, 8.553], [6.963, 6.367, 9.394], [10.362, 7.765, 8.593], [2.906, 0.366, 6.389], [5.719, 1.115, 3.565], [9.389, 10.547, 10.035], [3.85, 4.88, 10.516], [2.383, 7.88, 1.095], [9.981, 3.842, 2.236], [3.628, 1.926, 9.434], [1.677, 10.943, 0.943]]}}, "run_times": ["melt and quench on the learned potential PET-MAD-S 1.6 (with VASP's single points, to correct its pressure), 6 runs (97 to 100 atoms): 7,383 to 8,050 s each on 4 vCPUs (AMD EPYC).", "r²SCAN+rVV10 relaxation in VASP, 6 runs (97 to 100 atoms): 326 to 2,452 s each on 16 vCPUs (AMD EPYC, Intel Xeon).", "r²SCAN response to a field in VASP, 4 runs (100 atoms): 2,120 to 3,457 s each on 16 vCPUs (AMD EPYC, Intel Xeon).", "r²SCAN+rVV10 force constants in VASP, 4 runs (100 atoms): 543 to 998 s each on 16 vCPUs (AMD EPYC, Intel Xeon).", "r²SCAN+rVV10 elastic constants in VASP, 6 runs (97 to 100 atoms): 837 to 2,438 s each on 16 vCPUs (AMD EPYC, Intel Xeon).", "HSE06 levels in VASP, 4 runs (100 atoms): 285 to 459 s each on 16 vCPUs (AMD EPYC, Intel Xeon).", "r²SCAN optical spectrum in VASP, 4 runs (100 atoms): 894 to 1,179 s each on 16 vCPUs (AMD EPYC).", "r²SCAN response to a field in VASP (again, by damped steps, as the Born charges had missed their sum rule) (100 atoms): 4,598 s on 16 vCPUs (AMD EPYC)."]}